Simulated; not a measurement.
{"step": "Mo((CH3)3CN)2Cl2* → Mo(CH3C(CH2)(CH3)N)((CH3)3CN)Cl2* + H*", "covered_by": "O*, 20 in the cell, or 11.4 a nm²", "face": "Mo(110)", "about": "Part of a network of reactions for the thermal atomic layer deposition of Mo on itself. The slab was cut from the crystal at rev-vdW-DF2's lattice (a = 3.149 Å), and is 6.7 Å thick, with its lowest 50% of atoms held. In rev-vdW-DF2's tests of this slab with Cl, CO and an adatom, a finer k-mesh than the energies' moved an energy of adsorption by up to 0.03 eV (1.5%), a wider cell (where the site was the same) by 0.02 eV (0.8%), and more held layers by 0.02 eV (0.9%), where the percentages are of those energies' mean size. ", "method": "Plane-wave PAW DFT in our DFT code. rev-vdW-DF2 made the structures and vibrations, from starts that learned potentials proposed, and r²SCAN+rVV10, optB88-vdW and RPBE are single points on those structures. optB88-vdW is close kin to rev-vdW-DF2, so their agreement shows little. RPBE has no dispersion, so it binds large fragments too weakly, to the slab and to each other. A star marks what is adsorbed. Energies are electronic, with no zero-point energy unless they say so. PET-MAD ran with D3 dispersion. The slab is Mo100, with its lowest 50 atoms held, in a cell of 1.75 nm² by 25 Å, with a dipole correction. Its k-mesh is 2×2 shifted for structures and 3×3 for energies, which are extrapolated from a Gaussian smearing of 0.2 eV. Each energy had a search for lower electronic states. rev-vdW-DF2's also tested for a magnet, and the other methods have spin only where it found one. In a bond or a structure the slab's atoms are marked (s) and the layer's (l), and z is from the slab's highest atom under the layer alone. Atoms count as bonded within 1.22 times the sum of their covalent radii plus 0.1 Å, and hollows of different stacking aren't told apart. Wavenumbers are with the slab held still, so by the reduced mass the stretch of a bond to one of its atoms is too low, by up to about half where that atom is much the lighter. The layer is held still too, so the stretch of a heavy atom's bond to one of its light atoms can be several times too low. The layer's copies are spectators, and whatever the equation names is added to them. Every structure has that same count, which stay whole on the slab but are arranged anew, and its energy is taken against the layer alone, as its own search arranged it, which needn't be the lowest way. What is added can squeeze the spectators into the rest of a small cell, which can cost more than on a wide face at this coverage. Only a metal atom that is added, bare or in a complex, may bond to spectators, and not if one of its ligands is their like. Any other bond to one counts as another species, and so as another step. Whether such a layer would form, or last at a process's temperature, isn't tested here. Each reactant and product is at its lowest found, in a cell of its own with the whole layer. But Mo((CH3)3CN)2Cl2* was sought by landing the free molecule, so a lower form may lie behind a barrier. A path may pass through such a form, and the values still count from the given one.", "the_layer_alone_in_rev-vdW-DF2": {"copies_by_their_bonds": {"O to 3 Mo": 16, "O to 4 Mo": 4}}, "search": "The learned potential PET-MAD began 18 scans and 40 guesses with the bonds half made, tried tops in 64 further arrangements of the spectators, and refined the lowest. A further search put DFT's top on the clean face among the spectators. DFT tried only the lowest few paths, and a lower one may exist. Moves between sites, of the spectators too, are taken to be faster than the step.", "known_errors": ["Against 15 barriers of small molecules on Ru, Rh, Ir and NiAl, derived from measurements (three are those of functionals that match molecular beams, one of them RPBE), the mean absolute error was 0.41 eV (46% of the mean size) in rev-vdW-DF2, 0.50 (55%) in r²SCAN+rVV10, 0.35 (39%) in optB88-vdW and 0.16 (18%) in RPBE. On average rev-vdW-DF2 put the 7 from the gas 0.56 eV (77%) too low, the 5 splittings on the surface 0.29 eV (31%) too low and the 3 recombinations 0.28 eV (22%) too high. In rev-vdW-DF2, 29 differences between them of over 0.2 eV (0.87 on average) were 58% off, and 86% had the right sign. So rev-vdW-DF2 missed our pass mark (0.2 eV and 25%, with differences under 50% off and 85% right in sign). RPBE met it. Trends between faces are barely tested. No measured case had a halogen, a precursor or a large ligand, or was on Mo or a silicide.", "In all 26 whole reactions that were checked against tabulated enthalpies (of metal halides, carbonyls and RuO₄), all four methods put the way from the gaseous precursor to the film too far uphill, by a mean 1.6 to 1.9 eV a molecule (47% to 57% of the mean size). Their spread doesn't show this error, and how it's shared among the steps is unknown.", "That check is of clean faces. Among spectators only two values were checked, water's binding among O on Ru and CO's barrier to burning among O on Rh (with 0.44 of a layer, against the measured 0.5), and the mean absolute error was 0.18 eV (20% of the mean size) in rev-vdW-DF2, 0.33 (37%) in r²SCAN+rVV10, 0.18 (21%) in optB88-vdW and 0.27 (30%) in RPBE. These are too few for a pass.", "A lower arrangement may exist. A fragment that is no step's reactant has seldom had such a start.", "Of 161 random states and tops on covered faces, a search twice as long from another seed found one lower by over 0.1 eV for 29 (18%), by 1.12 eV at most, and only a higher one for 25. It found one for 1 of the 2 that had none.", "In 14 random cases with no spin in the narrower cells, VASP's r²SCAN+rVV10 gave the saddles' heights over their two ends within 0.008 eV of this program's on average (1.0% of their mean size), and 0.04 eV at worst."], "outcome": "The top is a saddle that was converged on DFT's forces, with a negative curvature along its mode. DFT relaxations from its two sides gave the structures before and after it. Those could stop at 0.05 eV/Å, so either may be a shelf and no true minimum.", "top_above_the_reactants_eV": {"covered": {"rev-vdW-DF2": 1.6, "r²SCAN+rVV10": 1.72, "optB88-vdW": 1.57, "RPBE": 1.88, "range": "0.31 eV, 18% of their mean size (0.15 eV without RPBE)"}, "clean": {"rev-vdW-DF2": 0.7, "r²SCAN+rVV10": 0.73, "optB88-vdW": 0.81, "RPBE": 0.86}}, "top_above_the_free_molecule_eV": {"covered": {"rev-vdW-DF2": -0.42, "r²SCAN+rVV10": -0.95, "optB88-vdW": -0.45, "RPBE": 4.02, "range": "4.97 eV, 340% of their mean size (0.53 eV without RPBE)", "signs": "differ, but only by RPBE's"}, "clean": {"rev-vdW-DF2": -4.83, "r²SCAN+rVV10": -5.39, "optB88-vdW": -4.73, "RPBE": -1.46}}, "rise_of_the_top_from_the_clean_face_eV": {"rev-vdW-DF2": 4.42, "r²SCAN+rVV10": 4.44, "optB88-vdW": 4.28, "RPBE": 5.48, "range": "1.20 eV, 26% of their mean size (0.16 eV without RPBE)", "signs": "agree"}, "entrance": "PET-MAD pressed the molecule through the layer onto the slab and lifted it off in several ways, and DFT relaxed only the highest point of the lowest one or two, with the height of its centre held and springs that keep its bonds from stretching far, which can raise it. A point whose layer then moved by over 0.8 Å is passed over, so the easiest way in may be lower. It lay 3.4 Å from the slab, and at -0.63 eV against the free molecule in rev-vdW-DF2. So no clear barrier over the gas was seen, but the potential may hide one further in.", "rates": {"about": "By transition-state theory, at kT/h over the highest in free energy of the top and the two sides, with no tunnelling, diffusion or count of equivalent paths. Where two fragments meet, a constant is per site, and is to be multiplied by both coverages. The adsorbate's atoms vibrate harmonically on a rigid slab, with imaginary modes and those under 50 cm⁻¹ raised to that, which understates the entropy of what is loosely bound. They leave out the layer's own vibrations and the entropy of its arrangements. The products apart have no energy here, so no rise to them is counted.", "°C": [200, 300, 400], "forward": {"rev-vdW-DF2_zero_point_change_to_the_top_eV": -0.16, "rev-vdW-DF2_prefactor_over_the_top_at_300_°C_per_s": "2.8e+13", "log10_rate_constant_per_s": {"rev-vdW-DF2": [-2.0, 0.7, 2.7], "r²SCAN+rVV10": [-3.2, -0.3, 1.8], "optB88-vdW": [-1.6, 1.1, 3.0], "RPBE": [-5.0, -1.7, 0.6], "range": [3.4, 2.8, 2.4], "range_without_RPBE": [1.6, 1.4, 1.2]}}, "from_the_gas": {"about": "Of an ideal gas that is trapped at every collision, and then either leaves or takes this step, on 15 sites a nm². It assumes a free way to where the path begins, which may be a ready hole in the layer, so the real chance may be orders of magnitude lower.", "collisions_per_site_and_s_at_10_Pa": [4600.0, 4200.0, 3900.0], "log10_chance_per_collision_if_the_way_in_is_free": {"rev-vdW-DF2": [-4.4, -5.3, -5.8], "r²SCAN+rVV10": [0.0, -0.6, -1.8], "optB88-vdW": [-4.1, -4.9, -5.5], "RPBE": [-51.7, -44.3, -39.0], "range": [51.7, 43.7, 37.2], "range_without_RPBE": [4.4, 4.7, 4.0]}}}, "in_rev-vdW-DF2": {"apart": {"Mo((CH3)3CN)2Cl2*": "Mo to 3 Mo; N to 2 Mo (×2); Cl to 2 Mo; Cl to 3 Mo", "H*": "H to 3 Mo"}, "along_the_path": {"before": {"eV_against_the_top_on_the_structures_mesh": -0.6, "parting_C2–H4_Å": 1.11, "bonded": "Mo to 4 Mo; N to 2 Mo; N to 1 Mo; Cl to 3 Mo"}, "top": {"eV_against_the_top_on_the_structures_mesh": 0.0, "parting_C2–H4_Å": 1.57, "bonded": "Mo to 4 Mo; C to 1 Mo; H to 2 Mo; N to 2 Mo; N to 1 Mo; Cl to 2 Mo"}, "after": {"eV_against_the_top_on_the_structures_mesh": -0.02, "parting_C2–H4_Å": 1.81, "bonded": "Mo to 4 Mo; C to 1 Mo; H to 3 Mo; N to 2 Mo; N to 1 Mo; Cl to 2 Mo"}}, "at_the_top": {"bonds_to_the_slab_Å": {"Mo1–Mo(s)": [2.46, 2.82, 3.04, 3.21], "C2–Mo(s)": [2.44], "H4–Mo(s)": [1.8, 1.96], "N15–Mo(s)": [2.15, 2.22], "N29–Mo(s)": [2.08], "Cl30–Mo(s)": [2.54, 2.61]}, "own_bonds_Å": {"C2–C6": 1.54, "C6–C7": 1.54, "C6–C11": 1.53, "Mo1–N15": 2.0, "C6–N15": 1.51, "C16–C20": 1.54, "C20–C21": 1.54, "C20–C25": 1.54, "Mo1–N29": 1.91, "C20–N29": 1.51, "Mo1–Cl30": 2.74, "Mo1–Cl31": 2.31}, "bader_charge_e": -1.25, "bader_charges_e": {"Mo1": 1.36, "C2": -0.23, "C6": 0.32, "C7": 0.02, "C11": 0.01, "N15": -1.14, "C16": 0.0, "C20": 0.31, "C21": 0.04, "C25": 0.02, "N29": -1.05, "Cl30": -0.5, "Cl31": -0.5}, "work_function_eV": {"the_layer_alone": 6.07, "with_it": 5.12}, "wavenumbers_cm-1": "390i 58 72 98 99 105 124 135 143 159 169 176 186 191 209 217 222 231 235 252 271 290 297 316 342 348 362 390 417 434 465 487 496 517 536 583 601 702 771 777 815 851 875 890 900 922 930 941 986 992 1008 1093 1114 1135 1159 1179 1183 1191 1250 1333 1343 1346 1363 1376 1386 1415 1423 1427 1432 1437 1439 1446 1453 1459 1465 1587 2943 2951 2955 2960 2961 2966 3001 3011 3014 3024 3031 3038 3059 3068 3081 3086 3119", "to_the_nearest_spectators_Å": ["H10–O(l) 2.20", "H10–O(l) 2.21", "H5–O(l) 2.50"], "structure_Å": "Mo1 0.00 0.00 2.03; C2 -0.20 -4.30 2.22; H3 -0.70 -5.13 2.73; H4 -0.05 -5.29 1.01; H5 0.89 -4.40 2.40; C6 -0.68 -2.95 2.80; C7 -2.07 -3.09 3.46; H8 -1.93 -3.64 4.40; H9 -2.48 -2.10 3.70; H10 -2.79 -3.63 2.85; C11 0.29 -2.61 3.94; H12 -0.14 -1.82 4.57; H13 1.27 -2.32 3.54; H14 0.43 -3.50 4.57; N15 -0.65 -1.87 1.75; C16 1.64 0.50 4.67; H17 1.08 1.44 4.54; H18 2.19 0.57 5.62; H19 0.93 -0.32 4.77; C20 2.65 0.31 3.53; C21 3.58 1.53 3.57; H22 4.43 1.45 2.89; H23 3.04 2.47 3.38; H24 3.99 1.58 4.59; C25 3.52 -0.95 3.76; H26 4.46 -0.88 3.19; H27 3.77 -1.02 4.83; H28 3.02 -1.88 3.46; N29 1.89 0.17 2.22; Cl30 0.30 2.73 2.07; Cl31 -1.78 0.53 3.41; Mo(s) -1.97 -1.62 0.07; Mo(s) -0.20 0.88 -0.26; Mo(s) 0.64 -1.78 -0.06; Mo(s) 2.39 0.58 0.24; Mo(s) -1.12 -4.28 -0.04; Mo(s) -0.24 -6.84 -0.17; Mo(s) -1.11 3.41 0.07; Mo(s) 1.62 3.18 -0.14; O(l) -2.62 -5.00 1.14; O(l) -3.47 -2.39 1.16; O(l) 2.88 -5.23 1.13"}}, "notes": ["In RPBE the reactant lies above the free molecule at this structure, so barriers and rates from that state mean little there."], "doubts": ["Some of these results are doubtful; see the notes after them."], "notes_on_the_results": {"doubts": ["On PET-MAD 10 of 56 starts of Mo((CH3)3CN)2Cl2* broke up, so it may split where it reaches the slab, as most of those starts put it in a ready hole in the layer. Its state is only the lowest that stayed whole.", "In rev-vdW-DF2 1 of 5 starts of Mo((CH3)3CN)2Cl2* on the clean face didn't stay as they were. The lowest of those became Mo((CH3)3CN)2Cl* + Cl*, 0.01 eV below the given state, which may be short-lived.", "On PET-MAD 58 of 112 starts of Mo((CH3)3CN)2Cl2* on the clean face broke up, so it may split as it lands. Its state is only the lowest that stayed whole."]}, "run_times": ["a search for a fragment's layers with the learned potential PET-MAD (137 atoms): 3,365 s on 16 vCPUs (AMD EPYC).", "anneals by molecular dynamics, and relaxations with a learned potential, and not DFT (120 atoms): 127 s on one shared H100.", "relaxations with a learned potential, and not DFT (120 atoms): 2 s on one shared H100.", "rev-vdW-DF2 relaxation of a slab in our DFT code, 5 runs (120 atoms): 97 to 181 s each on 16 vCPUs (AMD EPYC).", "rev-vdW-DF2 single point on a slab in our DFT code, with a search for lower electronic states, 3 runs (120 atoms): 42 to 709 s each on 16 vCPUs (AMD EPYC).", "a search for a fragment's poses with the learned potential PET-MAD (131 atoms): 2,173 s on 16 vCPUs (AMD EPYC).", "a search for a step's saddles with the learned potential PET-MAD, 3 runs (131 to 151 atoms): 1,118 to 3,373 s each on 16 vCPUs (AMD EPYC).", "a search for a fragment's poses among spectators with the learned potential PET-MAD (151 atoms): 2,080 s on 16 vCPUs (Intel Xeon).", "rev-vdW-DF2 search for a saddle and its ends in our DFT code, with the learned potential PET-MAD choosing the steps, 3 runs (151 atoms): 1,407 to 2,964 s each on 16 vCPUs (Intel Xeon).", "r²SCAN+rVV10 single point on a slab in our DFT code, with a search for lower electronic states, 2 runs (120 to 151 atoms): 326 to 466 s each on 16 vCPUs (AMD EPYC).", "optB88-vdW single point on a slab in our DFT code, with a search for lower electronic states, 2 runs (120 to 151 atoms): 104 to 123 s each on 16 vCPUs (AMD EPYC).", "RPBE single point on a slab in our DFT code, with a search for lower electronic states, 2 runs (120 to 151 atoms): 108 to 114 s each on 16 vCPUs (AMD EPYC).", "a run of our DFT code that needed more memory (151 atoms): 364 s on 16 vCPUs (AMD EPYC).", "rev-vdW-DF2 single point on a slab in our DFT code, with a search for lower electronic states (151 atoms): 832 s on 32 vCPUs (Intel Xeon).", "rev-vdW-DF2 force constants of an adsorbate by finite differences in our DFT code, 6 runs (151 atoms): 1,372 to 5,256 s each on 16 vCPUs (AMD EPYC, Intel Xeon)."]}